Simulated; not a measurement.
{"formula": "YInAl", "space_group": "P-6m2", "property": "relaxed structure and formation energy", "method": {"name": "r²SCAN", "program": "dft", "known_error": "On alloys and other crystals with few anions or none in our tests, it missed measured formation enthalpies by 0.05 eV per atom and volumes by 1.5% on average. Its competing phases and elements may have used any of our builds. Put on one zero, their energies agreed within 0.13 meV per atom in nine of ten, but about one magnetic run in fifty ended in another state."}, "notes": ["A learned potential took the relaxation's first steps, and DFT finished it. No distortion of lower symmetry was looked for, except any that an order of spins or orbitals brings, so the crystal may be unstable against one.", "The hull is built from a list of measured and predicted phases of these elements, in the same method. Most of those were relaxed by a learned potential and then loosely by DFT, which in a few left the potential's cell as it was.", "In our tests the cohesive energies of 22 transition metals missed by 0.4 eV per atom on average, and a compound carries its elements' errors in proportion.", "The states at the Fermi level are averaged over about 0.1 eV.", "The formation energy is relative to hcp Y (ferromagnetic in r²SCAN, unlike the real metal; the moments lower that metal by about 40 meV per Y atom), tetragonal In and fcc Al.", "Our list of phases has no other structure of this formula, so none was compared."], "structure": {"cell": {"a": 4.692, "c": 3.613}, "sites": [["Y", "1a", 0, 0, 0], ["In", "1d", "1/3", "2/3", 0.5], ["Al", "1f", "2/3", "1/3", 0.5]], "relaxed_in": "r²SCAN", "before_relaxation": {"source": "a calculated one from the Alexandria database", "space_group": "P-6m2", "cell": {"a": 4.752, "c": 3.545}, "sites": [["Y", "1a", 0, 0, 0], ["In", "1d", "1/3", "2/3", 0.5], ["Al", "1f", "2/3", "1/3", 0.5]]}}, "values": {"formation_energy_eV_per_atom": -0.529, "energy_above_hull_meV_per_atom": 56, "cohesive_energy_eV_per_atom": 3.9, "band_gap_eV": 0.0, "states_at_fermi_level_per_eV_per_atom": 0.38, "unenhanced_sommerfeld_coefficient_mJ_per_K2_per_mol_of_atoms": 0.9, "density_g_per_cm3": 5.56, "volume_Å3_per_atom": 22.96, "magnetic_order": "none", "dimensions_of_bonding": 3, "is_polar": false, "nearest_neighbours_Å": {"In–Al": 2.71, "Y–In": 3.26}, "neighbours": {"Y": "6 In at 3.26 Å, 6 Al at 3.26 Å and 2 Y at 3.61 Å", "In": "3 Al at 2.71 Å and 6 Y at 3.26 Å", "Al": "3 In at 2.71 Å and 6 Y at 3.26 Å"}, "shortest_distances_of_other_pairs_Å": {"In–In": 3.61, "Al–Al": 3.61}, "lowest_mixture_of_other_formulas": [{"formula": "YAl2", "space_group": "Fd-3m", "share_of_atoms": 0.5, "formation_energy_eV_per_atom": -0.581, "structure_is_from": "the Materials Project"}, {"formula": "Y3In5", "space_group": "Pnma", "share_of_atoms": 0.333, "formation_energy_eV_per_atom": -0.621, "structure_is_from": "the Materials Project"}, {"formula": "YIn3", "space_group": "Pm-3m", "share_of_atoms": 0.167, "formation_energy_eV_per_atom": -0.528, "structure_is_from": "the Materials Project"}], "energy_above_that_mixture_meV_per_atom": 56}, "notes_on_the_results": {"notes": ["No lower state came from starting with parallel spins. The first, coarse run had moments, which died in the relaxation."]}, "run_times": {"relaxation_and_ground_state": ["The learned potential PET-MAD, first guess at the structure, which DFT may not use (3 atoms): 11 s on 4 vCPUs (AMD EPYC).", "r²SCAN single point, 4 runs (3 atoms): from 3 s (640 k-points, light settings) to 8 s (640 k-points, spin-polarised, light settings) on 4 vCPUs (AMD EPYC), summing to 21 s.", "r²SCAN relaxation, 2 runs (3 atoms, 640 k-points, spin-polarised, 4 steps): 12 to 14 s each on 4 vCPUs (AMD EPYC).", "r²SCAN relaxation (3 atoms, 3,528 k-points, 5 steps): 9 s on 16 vCPUs (AMD EPYC).", "r²SCAN single point with band energies (3 atoms, 891 k-points, bands at 248 k-points): 11 s on 4 vCPUs (AMD EPYC).", "Together these used 7.0 vCPU-minutes."]}}